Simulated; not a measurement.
{"formula": "Ti4V3Fe5", "space_group": "Amm2", "property": "magnetocrystalline anisotropy and orbital moments", "method": {"name": "r²SCAN with spin–orbit coupling, in the projected form, by second variation, summed by tetrahedra, without the spins' canting", "program": "dft", "known_error": "On 20 ferromagnetic metals in our tests, given their measured structures and orders, it had the measured easy direction for 16 and the anisotropy constant within a factor of two for 10, but another order can reverse its sign. r²SCAN has no unique form for spins that can tilt. On 60 random magnets with small cells, in the DFT code but with smearing, older PAW data and coarser k-meshes, the spin–orbit part in its multicollinear form, which we trust less, differed from the projected form's by a median of 21%, and had the other sign for 6."}, "notes": ["The anisotropy field is 2K/M, the magnetic hardness is √(K/μ₀M²), and the bound on the energy product is for a coercivity as large as that field.", "The anisotropy is for 0 K, and includes the dipolar energy. We haven't tested the orbital moments against measurements.", "The remaining notes are on the crystal's structure and ground state.", "r²SCAN puts the magnetic metals Cr, Fe and Co too low in energy beside many of their compounds, so one that has been made can seem unstable, most of all where that element is among its competing phases.", "r²SCAN can give a metal moments that are too large, or that the real one lacks, and can choose the wrong order."], "caution": "The crystal's structure or ground state is in some doubt; see the notes after the results.", "values": {"anisotropy_constant_MJ_per_m3": 0.25, "anisotropy_energy_meV_per_magnetic_atom": 0.031, "easy_axis": "a", "hard_axis": "b", "direction_is_clear_of_the_k_point_error": true, "anisotropy_field_T": 1.9, "magnetic_hardness_parameter": 1.7, "bound_on_the_energy_product_kJ_per_m3": 21, "spin_magnetisation_T": 0.33, "orbital_moments_μB": {"spins along a": {"Ti1": -0.002, "Ti2": -0.007, "V1": -0.01, "V2": -0.007, "Fe1": 0.04, "Fe2": 0.034, "Fe3": 0.04}, "spins along c": {"Ti1": -0.005, "Ti2": -0.009, "V1": -0.004, "V2": -0.015, "Fe1": 0.035, "Fe2": 0.038, "Fe3": 0.037}}}, "structure": {"cell": {"a": 7.953, "b": 4.86, "c": 8.405}, "sites": [["Ti", "4c", 0.1892, 0, 0], ["Ti", "4c", 0.3162, 0, 0.3345], ["V", "2a", 0, 0, 0.4815], ["V", "4c", 0.2517, 0, 0.6681], ["Fe", "2b", 0.5, 0, 0.8392], ["Fe", "4d", 0, 0.2451, 0.2432], ["Fe", "4e", 0.5, 0.2423, 0.0824]], "relaxed_in": "r²SCAN", "starting_structure": "a guess, made by putting other elements into another crystal's structure, and relaxing or resizing it with learned potentials"}, "ground_state": {"method": "r²SCAN", "program": "dft", "energy_above_hull_meV_per_atom": 41, "magnetic_order": "ferrimagnetic", "kind_of_order_is_decided_in_this_method": false}, "notes_on_the_results": {"notes": ["In the calculated order, spins are opposed in all of the Fe2–V1 pairs at 2.33 Å and in none of the Fe3–Fe3 pairs at 2.36 Å. An element's sites are numbered as they come in the structure. The real crystal's pattern can be another.", "Spin–orbit coupling is added to the collinear state by second variation. In r²SCAN the spin moments within atomic spheres are Ti1 −0.32, Ti2 −0.51, V1 −0.55, V2 −0.82, Fe1 2.14, Fe2 1.75, Fe3 2.14 μB. The magnetic atoms are taken to be those of V1, V2, Fe1, Fe2 and Fe3.", "The easiest direction is a. Spins along c cost 0.0311 meV per magnetic atom more, and along b, the hardest, 0.0659. The barrier between the first two is K = 0.246 MJ/m³, to within about 0.024 from the k-points and how they are summed.", "In meV per magnetic atom, the energy along c less that along a is made of +0.060 from spin–orbit coupling in second variation with smearing, −0.001 from removing the smearing and −0.028 from the dipolar fields between the atoms (without a sample's shape). Half the change in each element's spin–orbit energy is Ti +0.003, V +0.003, Fe +0.053. That splits what two elements cause together equally between them, and would add up to the first part if second order were exact.", "Orbital moments are means over a site's atoms, projected on orthogonalised (Löwdin) atomic orbitals, in second variation, and positive where parallel to the atom's spin.", "The dipolar part is summed over the spin density of the run without spin–orbit coupling. It leaves out each atom's field on itself, taking an atom to be all the points that lie nearest to it.", "In its projected form, r²SCAN sees the spin density only along the direction that is being tested, so a tilt of the spins away from that direction has no exchange field. Symmetry lets the spins cant when they lie along some of these directions. The projected form leaves out the energy of that canting, which can exceed the whole anisotropy, and reverse its sign.", "The finest k-mesh has 2,048 points. The directions' energies are summed on it by tetrahedra, which have no smearing but converge more slowly with the k-mesh. The density, the spin and orbital moments and the elements' shares have a Gaussian smearing of 0.1 eV. The PAW data and the cutoff, of 561 eV, are the defaults of the DFT code.", "The remaining notes are on the crystal's structure and ground state.", "The magnetic order is undecided, since the lowest states are too close to rank with confidence."]}, "run_times": {"this_property": ["r²SCAN single point (12 atoms, 256 k-points, spin-polarised): 58 s on 4 vCPUs (Intel Xeon).", "NumPy and SciPy, dipolar sum over the spin density: 6 s on 4 vCPUs (Intel Xeon).", "r²SCAN single point with force-theorem magnetic anisotropy, continued from the converged state (12 atoms, 256 k-points, 2,048-point k-mesh for the non-self-consistent bands, spin-polarised): 10 min on 4 vCPUs (Intel Xeon).", "Together these used 46 vCPU-minutes."]}}